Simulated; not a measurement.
{"material": "amorphous SiO₂/largely crystalline HfO₂ with an oxide layer of 50% Dy and 50% Hg", "family": "dipole layers between amorphous silica and largely crystalline hafnia", "design": {"dopant": "Hg", "codopant": "Dy", "share": 50}, "added_cations_1e14_per_cm2": {"Dy": 3.63, "Hg": 3.63}, "method": "Learned potentials made this structure. NEP89 quenched the two films, and PET-MAD relaxed them, and then, with every mass set to 25 u, melted the middle of the stack at 5000 K, held it at 3200 K for 4.5 ps, cooled it to 1400 K in 9 ps and then to 100 K, and relaxed it. r²SCAN in our DFT code at 500 eV (PAW, Γ point, dipole correction) then relaxed it for up to 12 steps, towards 0.12 eV/Å. Atoms tagged 0 stayed where the potentials put them, and those tagged 2 moved as one body. The undoped stacks' and crystalline oxides' values were calculated beforehand in our DFT code, with the same PAW files. A threshold shift is the vacuum step of a blank, which is the same stack with a layer of HfO₂, less this stack's. The learned potential is poor for open 4f shells, so it melted Y in place of Dy, and only the DFT relaxation tells the two apart. There Dy is trivalent, with its 4f electrons held in the core, so their levels are left out of the gap.", "check_against_measurements": "This method missed its check: for six elements, differences between mean shifts were 0.32 V off, where 0.25 was allowed and predicting no change gives 0.44. That supports a large change's direction, and not its size. The other quantities are unchecked. Measured with Dy alone, in other stacks: about −0.25 V from a 1 nm cap, of which an unknown share reached the interface (Van Elshocht et al., Journal of Vacuum Science and Technology B 27, 209, 2009). No measured shift was compared for Hg.", "limits": "There is no silicon channel, gate metal or fixed charge, and the layer was put at the interface by hand. The potentials have no explicit long-range electrostatics. PET-MAD's energies favour large dipoles more than r²SCAN's do, so it probably exaggerates differences between layers. The slab's free faces can set its gap. The melt's height is fixed by an assumed volume for each oxide, which the added thickness mostly repeats.", "note": "This is one small glass. Its step scatters from glass to glass by 0.6 to 1.2 V, depending on the layer, so only the mean of many is a prediction. A state's shares are as our DFT code divides it among the atoms, and another division would give other shares.", "caution": "Some of these results are doubtful; see the notes after them.", "zero_of_the_shifts": "The blank only adds HfO₂ to HfO₂, which should shift nothing, yet its vacuum step lies 0.26 ± 0.05 V from that of the stack with no layer, for an unknown cause. So the zero of these shifts is unsure by about that much, and those from the blank were mostly more negative than the measured ones.", "r2SCAN": {"vacuum_step_hafnia_less_silica_eV": -1.204, "slab_gap_eV": 1.941, "highest_filled_state_shares": {"Si": 0.0, "O": 0.95, "Hf": 0.05, "Hg": 0.0, "Dy": 0.0}, "lowest_empty_state_shares": {"Si": 0.0, "O": 0.5, "Hf": 0.07, "Hg": 0.42, "Dy": 0.01}, "threshold_shift_V": -0.591, "largest_force_left_eV_per_angstrom": 0.88, "dopants": {"Dy": {"effective_coordination_number": 5.38, "oxygen_bond_angstrom": 2.254, "share_of_its_oxygens_on_Si": 0.71, "share_of_its_oxygens_on_Hf": 0.35}, "Hg": {"effective_coordination_number": 3.6, "oxygen_bond_angstrom": 2.263, "share_of_its_oxygens_on_Si": 0.21, "share_of_its_oxygens_on_Hf": 0.79}}, "Si_O_Si_bridges": 42, "oxygens_on_one_Si": 12, "O_O_bonds": 0}, "structure_from_the_learned_potentials": {"cell_angstrom": [10.5, 10.5, 29.0], "elements": "Si O O Si O O Si O O O O O O O O O O O Si Si O Si O O O O Si Si O O Si O O Si Si O Si O Si Si O O O O Si Si O O O O O O O Si Si O O O Si Si Si O O Si O O O Si O O O Si O O O O Hf O O O O Hf O O O O Hf O O O O O O Hf O Hf O O Hf O O O O Hf Hf Hf Hf Hf O Hf Hf Hf Hf O Hf Hf Hf O Hf O O O O Hf O Hf O O O O O O O O O O Hf O O Hf O Hf O O O Hg Hg O Dy Dy Dy O O O Dy O Hg O O O Hg O", "tags": "001001101000110110010000100110111011001001111000011011011100100101110101111211211112112222121222212212221121211121221122111221112212122211222112111111111111111111", "positions_angstrom": [[9.808, 4.388, 6.015], [6.827, 3.411, 7.809], [5.114, 6.858, 9.734], [0.954, 9.727, 6.462], [6.502, 7.398, 5.467], [3.545, 7.824, 12.021], [2.936, 4.444, 9.075], [2.878, 5.903, 8.371], [7.911, 7.209, 9.854], [0.759, 0.532, 5.477], [5.803, 4.938, 6.018], [9.678, 7.114, 7.47], [1.739, 5.596, 12.475], [4.764, 0.466, 11.375], [9.866, 4.404, 7.63], [3.092, 8.311, 9.351], [9.031, 9.237, 11.86], [4.779, 7.23, 7.304], [6.358, 0.833, 6.451], [8.854, 0.139, 11.171], [8.28, 4.0, 5.621], [10.03, 7.358, 5.907], [0.396, 3.266, 5.522], [7.738, 0.859, 7.349], [6.48, 4.749, 10.012], [0.888, 8.255, 5.781], [6.811, 3.658, 6.212], [6.505, 6.339, 10.363], [2.33, 10.059, 11.155], [4.859, 0.7, 7.167], [0.037, 4.239, 9.111], [1.102, 7.772, 11.023], [0.883, 3.366, 12.166], [3.263, 0.778, 7.601], [5.866, 3.55, 9.11], [3.083, 4.634, 10.668], [3.914, 7.117, 8.647], [10.159, 9.804, 7.484], [6.023, 1.501, 11.458], [6.037, 6.415, 6.662], [4.265, 3.652, 8.628], [9.815, 6.266, 12.445], [6.016, 2.24, 10.01], [1.543, 3.677, 8.804], [2.485, 3.766, 11.919], [0.844, 1.93, 6.327], [7.196, 6.24, 7.82], [6.655, 10.052, 5.469], [10.175, 5.834, 5.341], [2.861, 2.192, 11.446], [0.262, 5.561, 10.038], [2.39, 1.992, 6.89], [6.475, 6.489, 11.978], [3.284, 0.798, 10.782], [7.415, 8.677, 5.864], [7.375, 0.662, 11.575], [9.695, 3.239, 10.088], [3.251, 0.963, 9.178], [9.21, 0.554, 7.996], [8.287, 7.394, 8.239], [9.919, 2.812, 11.658], [6.299, 2.237, 5.606], [8.869, 8.301, 5.219], [2.576, 8.461, 10.938], [10.222, 1.77, 7.527], [3.467, 3.973, 13.191], [9.942, 1.208, 11.744], [9.019, 6.348, 15.817], [7.6, 8.695, 7.506], [8.997, 0.246, 9.547], [2.43, 9.941, 7.131], [0.607, 6.31, 11.481], [0.517, 8.783, 16.377], [0.936, 0.396, 18.034], [6.35, 5.539, 20.138], [6.234, 9.12, 23.769], [10.286, 9.299, 18.107], [1.495, 5.194, 17.589], [2.735, 9.122, 23.771], [2.793, 2.686, 18.576], [8.481, 8.604, 19.252], [7.933, 0.21, 19.421], [5.887, 2.481, 12.73], [4.48, 6.717, 21.767], [3.746, 7.961, 19.469], [0.397, 3.395, 19.366], [4.478, 2.719, 23.343], [9.732, 6.681, 23.728], [0.982, 9.442, 21.958], [2.732, 3.868, 23.781], [4.503, 2.656, 16.245], [6.229, 1.426, 23.714], [1.515, 3.289, 15.417], [2.732, 0.057, 22.238], [0.974, 1.471, 21.758], [6.234, 0.057, 22.241], [4.478, 1.466, 21.758], [5.943, 0.058, 15.324], [9.733, 0.061, 22.244], [9.734, 9.124, 23.776], [9.492, 5.662, 20.078], [4.483, 9.44, 21.952], [7.982, 1.47, 21.762], [4.484, 7.973, 23.348], [1.168, 1.616, 19.549], [4.323, 9.477, 15.615], [0.979, 2.719, 23.348], [0.874, 5.364, 19.45], [6.227, 3.868, 23.771], [1.606, 7.102, 16.738], [7.919, 6.69, 19.218], [4.976, 6.408, 16.313], [7.985, 7.973, 23.348], [2.776, 0.282, 20.134], [6.23, 5.308, 22.247], [2.731, 5.308, 22.253], [2.841, 3.872, 16.731], [4.617, 10.424, 17.527], [0.983, 7.975, 23.353], [9.73, 1.429, 23.719], [8.738, 4.906, 15.086], [5.722, 5.282, 14.851], [0.784, 7.472, 18.598], [9.732, 5.311, 22.254], [7.985, 6.719, 21.766], [5.999, 1.463, 16.712], [9.838, 0.33, 20.079], [6.116, 10.104, 20.134], [7.983, 4.193, 21.961], [7.986, 9.442, 21.956], [2.781, 5.334, 20.156], [2.732, 6.68, 23.724], [6.013, 7.008, 18.041], [2.728, 1.426, 23.709], [0.981, 4.195, 21.966], [6.235, 6.678, 23.719], [4.567, 6.195, 19.486], [6.645, 1.772, 18.684], [4.477, 4.19, 21.956], [7.98, 2.722, 23.348], [9.729, 3.87, 23.78], [4.289, 9.757, 19.37], [3.434, 8.014, 16.775], [0.978, 6.722, 21.77], [3.036, 0.06, 14.564], [9.179, 1.281, 15.454], [3.915, 1.961, 13.968], [7.411, 2.408, 15.685], [8.201, 7.614, 12.886], [4.108, 6.212, 13.285], [7.122, 3.814, 14.061], [8.572, 0.037, 17.592], [4.288, 5.093, 17.799], [0.165, 6.36, 15.48], [0.242, 4.578, 14.116], [8.978, 3.452, 12.792], [4.709, 2.482, 19.41], [8.265, 7.511, 15.014], [8.713, 6.32, 17.416], [4.947, 7.809, 14.723], [1.013, 0.463, 15.015], [3.091, 5.742, 15.555]]}, "structure_after_r2SCAN": {"cell_angstrom": [10.5, 10.5, 29.0], "elements": "Si O O Si O O Si O O O O O O O O O O O Si Si O Si O O O O Si Si O O Si O O Si Si O Si O Si Si O O O O Si Si O O O O O O O Si Si O O O Si Si Si O O Si O O O Si O O O Si O O O O Hf O O O O Hf O O O O Hf O O O O O O Hf O Hf O O Hf O O O O Hf Hf Hf Hf Hf O Hf Hf Hf Hf O Hf Hf Hf O Hf O O O O Hf O Hf O O O O O O O O O O Hf O O Hf O Hf O O O Hg Hg O Dy Dy Dy O O O Dy O Hg O O O Hg O", "tags": "001001101000110110010000100110111011001001111000011011011100100101110101111211211112112222121222212212221121211121221122111221112212122211222112111111111111111111", "positions_angstrom": [[9.808, 4.388, 6.015], [6.827, 3.411, 7.809], [5.082, 6.796, 9.75], [0.954, 9.727, 6.462], [6.502, 7.398, 5.467], [3.468, 7.99, 11.836], [2.941, 4.455, 9.095], [2.878, 5.903, 8.371], [7.864, 7.224, 9.861], [0.759, 0.532, 5.477], [5.803, 4.938, 6.018], [9.678, 7.114, 7.47], [1.585, 5.994, 12.412], [4.73, 0.481, 11.394], [9.866, 4.404, 7.63], [3.118, 8.377, 9.236], [9.104, 9.356, 11.869], [4.779, 7.23, 7.304], [6.358, 0.833, 6.451], [8.879, 0.223, 11.169], [8.28, 4.0, 5.621], [10.03, 7.358, 5.907], [0.396, 3.266, 5.522], [7.738, 0.859, 7.349], [6.484, 4.688, 10.009], [0.888, 8.255, 5.781], [6.811, 3.658, 6.212], [6.494, 6.277, 10.341], [2.209, 10.141, 11.021], [4.859, 0.7, 7.167], [0.026, 4.281, 9.096], [0.992, 7.928, 10.729], [0.833, 3.552, 12.072], [3.263, 0.778, 7.601], [5.862, 3.516, 9.084], [3.073, 4.648, 10.717], [3.914, 7.117, 8.647], [10.159, 9.804, 7.484], [6.019, 1.493, 11.378], [6.037, 6.415, 6.662], [4.265, 3.652, 8.628], [9.654, 6.474, 12.245], [6.004, 2.158, 9.909], [1.539, 3.689, 8.87], [2.454, 3.656, 11.858], [0.844, 1.93, 6.327], [7.196, 6.24, 7.82], [6.655, 10.052, 5.469], [10.175, 5.834, 5.341], [2.803, 2.159, 11.432], [0.205, 5.639, 9.958], [2.39, 1.992, 6.89], [6.431, 6.372, 11.959], [3.27, 0.793, 10.744], [7.415, 8.677, 5.864], [7.329, 0.602, 11.508], [9.64, 3.305, 10.052], [3.305, 1.024, 9.165], [9.21, 0.554, 7.996], [8.287, 7.394, 8.239], [9.854, 2.96, 11.629], [6.299, 2.237, 5.606], [8.869, 8.301, 5.219], [2.473, 8.565, 10.754], [10.222, 1.77, 7.527], [3.195, 4.036, 13.222], [9.84, 1.374, 11.796], [8.803, 6.744, 15.566], [7.6, 8.695, 7.506], [9.027, 0.313, 9.556], [2.43, 9.941, 7.131], [0.483, 6.53, 11.319], [0.332, 9.354, 16.11], [0.548, 1.084, 17.53], [6.084, 5.977, 19.747], [5.969, 9.576, 23.363], [9.974, 9.8, 17.859], [1.253, 5.66, 17.232], [2.471, 9.579, 23.365], [2.529, 3.168, 18.278], [8.192, 9.108, 18.767], [7.677, 0.776, 19.118], [5.924, 2.605, 12.54], [4.216, 7.174, 21.36], [3.498, 8.418, 19.047], [0.065, 3.857, 18.911], [4.214, 3.176, 22.937], [9.467, 7.138, 23.322], [0.718, 9.898, 21.551], [2.467, 4.324, 23.374], [4.255, 3.005, 16.032], [5.965, 1.883, 23.307], [0.928, 3.393, 15.461], [2.468, 0.513, 21.831], [0.71, 1.928, 21.352], [5.97, 0.514, 21.834], [4.213, 1.923, 21.351], [5.776, 0.534, 14.962], [9.469, 0.518, 21.837], [9.469, 9.581, 23.369], [9.214, 6.103, 19.719], [4.218, 9.896, 21.546], [7.718, 1.927, 21.355], [4.219, 8.43, 22.941], [0.903, 2.142, 19.197], [4.24, 9.791, 15.282], [0.715, 3.176, 22.942], [0.575, 5.852, 19.074], [5.962, 4.324, 23.364], [1.363, 7.593, 16.415], [7.646, 7.142, 18.897], [4.791, 6.758, 15.996], [7.72, 8.43, 22.942], [2.488, 0.722, 19.685], [5.966, 5.764, 21.84], [2.466, 5.765, 21.847], [2.646, 4.282, 16.49], [4.482, 10.789, 17.176], [0.718, 8.432, 22.946], [9.466, 1.885, 23.312], [8.576, 5.301, 14.823], [5.454, 5.504, 14.627], [0.479, 7.952, 18.248], [9.468, 5.768, 21.848], [7.721, 7.176, 21.359], [5.865, 1.897, 16.418], [9.675, 0.678, 19.653], [5.886, 10.563, 19.749], [7.718, 4.65, 21.554], [7.722, 9.899, 21.549], [2.496, 5.792, 19.759], [2.468, 7.137, 23.318], [5.788, 7.403, 17.669], [2.464, 1.882, 23.302], [0.717, 4.651, 21.559], [5.971, 7.134, 23.312], [4.282, 6.643, 19.148], [6.392, 2.283, 18.394], [4.213, 4.647, 21.549], [7.716, 3.178, 22.941], [9.465, 4.327, 23.374], [4.063, 10.208, 19.022], [3.232, 8.372, 16.396], [0.714, 7.179, 21.364], [2.832, 0.287, 14.331], [9.393, 2.791, 16.234], [4.083, 2.076, 13.82], [7.306, 2.966, 15.551], [8.008, 7.796, 12.677], [3.754, 6.32, 13.095], [6.994, 4.238, 13.729], [8.357, 0.748, 17.271], [4.005, 5.476, 17.483], [-0.067, 6.836, 15.185], [0.094, 5.01, 13.846], [8.954, 3.704, 12.717], [4.454, 2.957, 19.163], [8.026, 7.9, 14.797], [8.517, 6.657, 17.153], [4.822, 8.097, 14.421], [1.125, 0.82, 15.384], [2.802, 6.041, 15.213]]}, "notes_on_the_results": {"known_limit": "Where our DFT code holds a lanthanide's 4f shell in the core, it uses pslibrary's PAW files with an added f projector. That projector was set by agreement with VASP, so a repeat in VASP isn't wholly independent. "}, "run_times": ["melt and quench of 2 cells with the learned potential PET-MAD, 64 runs (162 atoms): 2,277 to 5,205 s each on 4 vCPUs (AMD EPYC, Intel Xeon).", "r²SCAN relaxation in our DFT code, 122 runs (162 atoms): 187 to 1,549 s each on 16 vCPUs (AMD EPYC, Intel Xeon).", "HSE06 single point in our DFT code, 3 runs (162 atoms): 560 to 1,473 s each on 16 vCPUs (AMD EPYC, Intel Xeon)."]}